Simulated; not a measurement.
{"formula": "K2PdPtBr6", "space_group": "Fm-3m", "property": "band gap", "method": {"name": "HSE06, without phonons or spin–orbit coupling, but for the values that name the coupling", "program": "dft", "known_error": "In our tests HSE06 closed several narrow gaps, of up to 0.3 eV, and an optical one of 0.75 eV. A zero can also be false where the real crystal has a lower symmetry."}, "notes": ["The calculation keeps the crystal's symmetry, so it could miss a gap that needs orbitals or charges to order, or atoms to pair."], "caution": "The crystal's structure or ground state is in some doubt; see the notes after the results.", "values": {"band_gap_eV": 0.0, "band_gap_with_spin_orbit_eV": 0.0}, "structure": {"cell": {"a": 10.342}, "sites": [["K", "8c", 0.25, 0.25, 0.25], ["Pd", "4a", 0, 0, 0], ["Pt", "4b", 0.5, 0.5, 0.5], ["Br", "24e", 0.2534, 0, 0]], "relaxed_in": "r²SCAN+rVV10", "starting_structure": "a calculated one from the Open Quantum Materials Database"}, "ground_state": {"method": "r²SCAN+rVV10", "program": "dft", "energy_above_hull_meV_per_atom": 71, "band_gap_eV": 0.0, "band_gap_with_spin_orbit_eV": 0.0, "magnetic_order": "none"}, "notes_on_the_results": {"notes": ["The valence and conduction bands overlap, by at least 0.52 eV.", "When HSE06 is made self-consistent with spin–orbit coupling, any gap is still under 0.05 eV.", "The remaining notes are on the crystal's structure and ground state.", "In our runs, under 1% of the halogen-rich crystals that began from a measured structure were metals without moments. So the real crystal may distort, split its valences or take moments, and have a gap, though HSE06 seldom opened one in such a metal's own structure."]}, "run_times": {"this_property": ["HSE06 single point with band energies (10 atoms, 4×4×4 k-mesh, bands at 2 k-points): 25 s on 16 vCPUs (Intel Xeon).", "HSE06 single point (10 atoms, 4×4×4 k-mesh): 23 s on 16 vCPUs (Intel Xeon).", "HSE06+SOC single point with band energies (10 atoms, 4×4×4 k-mesh, bands at 1 k-point): 82 s on 32 vCPUs (Intel Xeon).", "Together these used 57 vCPU-minutes."]}}